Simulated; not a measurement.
{"material": "amorphous Ge₄₀Te₃₇S₂₃", "nominal_atomic_percent": {"Ge": 40.0, "S": 23.0, "Te": 37.0}, "how_its_cells_were_made": "A learned potential (a NEP) cooled 6 melts of about 100 atoms (starting temperature 1200 K) at 0.7 K/ps, under 0.3 GPa, and another, PET-MAD, annealed them. VASP, in r²SCAN+rVV10 without spin, then relaxed each glass's atoms and volume at 0 K. The melts were cooled under a load, which was chosen to bring six trial glasses near their measured densities. So fast a quench leaves more disorder than a real glass has, and the composition may really crystallise or unmix.", "cell": "Number 6 of 6. One cell's values scatter about the glass's.", "atoms_in_the_cell": {"Ge": 40, "S": 23, "Te": 37}, "structure": {"method": "A learned potential's quench, last relaxed in r²SCAN+rVV10 by our DFT code.", "cubic_cell_side_angstrom": 14.467, "positions_angstrom": {"Ge": [[7.68, 1.53, 9.93], [7.07, 1.66, 1.72], [14.4, 10.99, 13.13], [13.68, 3.61, 2.41], [13.0, 6.89, 5.27], [11.42, 10.63, 13.24], [3.83, 5.94, 10.67], [11.24, 4.29, 6.6], [11.58, 14.28, 8.69], [3.7, 7.82, 14.1], [7.94, 8.84, 3.67], [12.61, 2.0, 11.13], [8.26, 11.43, 2.97], [0.96, 14.15, 13.34], [14.0, 13.8, 8.69], [9.96, 2.96, 0.56], [11.41, 1.13, 5.53], [12.42, 7.45, 7.65], [5.59, 3.63, 7.7], [5.5, 13.56, 4.18], [1.21, 5.59, 14.03], [11.53, 4.78, 13.78], [1.91, 10.77, 1.66], [4.63, 10.06, 3.49], [3.45, 0.07, 1.49], [9.56, 8.28, 0.18], [4.69, 6.73, 6.89], [5.01, 1.26, 6.7], [9.94, 1.05, 3.38], [5.71, 13.6, 9.46], [9.34, 0.19, 11.28], [10.66, 9.79, 5.35], [5.45, 4.34, 14.01], [1.06, 11.06, 7.14], [3.16, 2.38, 2.42], [6.47, 11.57, 10.59], [3.36, 12.05, 6.97], [0.16, 3.96, 4.71], [3.98, 9.41, 9.62], [9.08, 10.83, 12.45]], "S": [[11.31, 1.99, 9.27], [11.47, 5.35, 4.62], [2.56, 6.63, 1.12], [12.72, 12.42, 13.61], [8.89, 0.01, 1.7], [6.15, 5.12, 6.13], [5.25, 13.3, 1.95], [10.68, 13.75, 6.77], [1.69, 12.11, 12.49], [11.14, 9.74, 0.79], [0.39, 9.68, 0.45], [9.8, 2.65, 6.42], [7.89, 9.63, 13.93], [10.26, 11.62, 4.14], [4.79, 10.56, 11.52], [10.49, 13.06, 10.21], [0.2, 11.71, 9.14], [0.59, 6.15, 4.66], [7.16, 12.36, 4.91], [3.44, 13.1, 4.98], [5.84, 0.78, 10.99], [5.83, 1.29, 4.47], [8.92, 8.48, 5.7]], "Te": [[1.17, 2.95, 0.77], [13.98, 11.95, 5.28], [6.08, 6.82, 13.63], [1.53, 8.5, 7.08], [2.06, 9.37, 3.83], [10.52, 5.91, 8.47], [13.1, 5.91, 1.2], [9.03, 6.89, 2.19], [5.39, 10.52, 7.46], [2.44, 2.71, 4.89], [5.61, 7.65, 3.93], [0.5, 1.0, 10.48], [4.27, 10.28, 0.56], [12.24, 1.53, 1.87], [11.03, 1.08, 13.08], [7.54, 2.86, 13.55], [2.24, 7.81, 11.86], [13.66, 3.41, 7.07], [0.11, 7.25, 9.08], [3.62, 0.46, 13.43], [11.72, 9.93, 7.74], [10.19, 6.78, 12.62], [7.35, 4.07, 9.67], [3.24, 13.76, 8.93], [0.35, 14.4, 6.29], [13.03, 9.22, 11.78], [5.81, 7.33, 9.59], [5.0, 4.15, 2.12], [12.58, 8.92, 3.8], [3.61, 3.8, 12.21], [8.5, 10.07, 10.02], [7.68, 13.06, 12.7], [3.11, 4.64, 8.43], [7.37, 0.13, 7.67], [1.15, 13.32, 1.85], [8.69, 3.37, 3.11], [13.25, 4.4, 11.75]]}}, "density": {"method": "The volume that VASP's r²SCAN+rVV10 gave after the learned potential's quench.", "known_error": "It was about 4% under the measured density in 32 chalcogenide glasses and films.", "g_per_cm3": 4.59}, "thermal_conductivity": {"method": "Calculated by the harmonic theory of Allen and Feldman, in r²SCAN+rVV10 without spin, by our plane-wave PAW DFT code. That relaxed the cell's atoms again at its volume, to 0.003 eV/Å, and found its force constants by perturbation theory, at 300 eV and Γ. They were interpolated to 4×4×4 wavevectors, with the long-ranged forces of the Born charges. A mode's diffusivity sums its couplings to the others by the heat flux, and we gave that sum's delta function a Gaussian's standard deviation of 0.41 meV, which is four spacings of the lower half of the modes. The modes have Bose–Einstein statistics, and the structure is frozen at every temperature. Anharmonicity, the long free paths of sound waves, any electrons' heat and a film's interfaces are left out.", "known_error": "It usually reads low, and it failed its check on changes. For about 35 chalcogenide glasses and films at room temperature, it gave a median of about 0.75 of the measured value, and 0.6 to 1.15 for eight in ten. Most bulk selenides read about 0.7, as did Ge₂Sb₂Te₅, the best-measured film, while one laboratory's films and two Te-rich glasses mostly read high. It followed the changes among bulk Ge–Ga–Se glasses, but among like tellurides it did worse than assuming none. Other temperatures are unchecked, and many such glasses soften or crystallise below 600 K.", "at_300_k_w_per_m_k": 0.145, "along_x_y_and_z_at_300_k_w_per_m_k": [0.143, 0.145, 0.149], "by_temperature_w_per_m_k": {"100 K": 0.131, "150 K": 0.139, "200 K": 0.143, "250 K": 0.144, "300 K": 0.145, "400 K": 0.146, "500 K": 0.147, "600 K": 0.147}}, "dielectric_response": {"method": "Perturbation theory in r²SCAN+rVV10 by our DFT code, on one shifted k-point, with the ions' part from the harmonic modes at Γ. One soft mode can dominate that part in a cell.", "known_error": "These weren't checked against measurements, and defect levels in a quenched cell's gap can inflate them. In 99 chalcogenide cells the electronic constant was a median 6% above that of a method in VASP, and the static one 9%. In this cell, the program warned that the k-points may be too few for this response.", "electronic_dielectric_constant": 10.6, "static_dielectric_constant": 18.4, "mean_born_charges_e": {"Ge": 2.19, "S": -2.01, "Te": -1.12}}, "run_times": ["r²SCAN+rVV10 relaxation, perturbation theory with a field and Allen–Feldman sums in our DFT code (100 atoms): 814 s on 16 vCPUs (AMD EPYC)."]}